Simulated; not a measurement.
{"formula": "KRuP", "space_group": "P4/nmm", "property": "electric field gradients and quadrupole couplings", "method": {"name": "r²SCAN+rVV10", "program": "dft", "known_error": "In our tests on 74 crystals, 83 quadrupole couplings of various elements lay typically 10% from the measured ones, and within 25% four times in five, though small ones can be far off."}, "notes": ["The gradients are for atoms at rest. Vzz is the tensor's principal value of largest size. A coupling is the size of eQVzz/h, for the isotope's tabulated quadrupole moment Q (Stone, IAEA, INDC(NDS)-0833, 2021)."], "caution": "Some of these results are doubtful; see the notes after them.", "values": {"sites": {"K": {"Vzz_1e21_V_per_m2": -1.0, "asymmetry": 0.0, "Vzz_axis": "along c", "isotope": "39K", "quadrupole_coupling_size_MHz": 1.45, "highest_NQR_line_MHz": 0.727}, "Ru": {"Vzz_1e21_V_per_m2": 6.93, "asymmetry": 0.0, "isotope": "101Ru", "quadrupole_coupling_size_MHz": 77.1, "highest_NQR_line_MHz": 23.1}, "P": {"Vzz_1e21_V_per_m2": -1.39, "asymmetry": 0.0}}}, "structure": {"origin_choice": 2, "cell": {"a": 4.017, "c": 10.07}, "sites": [["K", "2c", 0.25, 0.25, 0.2844], ["Ru", "2a", 0.75, 0.25, 0], ["P", "2c", 0.25, 0.25, 0.8865]], "relaxed_in": "r²SCAN+rVV10", "starting_structure": "a calculated one, made by putting other elements into a structure from the Materials Project or the Crystallography Open Database and relaxing it with the learned potential PET-OMat"}, "ground_state": {"method": "r²SCAN+rVV10", "program": "dft", "energy_above_hull_meV_per_atom": 0, "magnetic_order": "none"}, "notes_on_the_results": {"notes": ["At Ru and P, a coarser mesh of k-points may change the gradient by up to a quarter, or by 0.04 × 10²¹ V/m² where it is small."]}, "run_times": {"this_property": ["r²SCAN+rVV10 single point with electric field gradients (6 atoms, 2,400 k-points): 10 s on 16 vCPUs (Intel Xeon).", "r²SCAN+rVV10 single point with electric field gradients (6 atoms, 1,152 k-points): 25 s on 4 vCPUs (Intel Xeon).", "Together these used 4.3 vCPU-minutes."]}}